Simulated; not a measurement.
{"formula": "C4H12AlLi", "space_group": "P2_1/c", "property": "spin–orbit splittings at the band edges", "method": {"name": "r²SCAN with spin–orbit coupling", "program": "dft", "known_error": "In our tests on 11 semiconductors with no atom heavier than tellurium, r²SCAN's split-off energies were typically 5% under the measured ones (in Carrier and Wei, arXiv:cond-mat/0403409), while its gaps are usually too narrow, and its spin splittings have had only one test against measurement (Sakano et al., arXiv:1205.3005)."}, "notes": ["The bands, and so the gap, were made self-consistent with spin–orbit coupling, with no atom moved.", "The crystal has an inversion, which with time reversal keeps every level twofold, so no band's spins are split.", "The remaining notes are on the crystal's structure and ground state.", "The gap in r²SCAN+rVV10 is typically 20 to 30% too narrow, by our tests."], "structure": {"cell": {"a": 6.199, "b": 11.378, "c": 10.474, "beta": 117.81}, "sites": [["Li", "4e", 0.1671, 0.0651, 0.2731], ["Al", "4e", 0.2045, 0.6929, 0.254], ["C", "4e", 0.0949, 0.1558, 0.4363], ["C", "4e", 0.201, 0.6027, 0.4203], ["C", "4e", 0.1968, 0.6337, 0.7848], ["C", "4e", 0.5048, 0.6429, 0.241], ["H", "4e", 0.0306, 0.6096, 0.791], ["H", "4e", 0.0481, 0.6082, 0.4457], ["H", "4e", 0.0422, 0.1931, 0.5142], ["H", "4e", 0.1425, 0.0642, 0.4724], ["H", "4e", 0.1974, 0.5927, 0.6903], ["H", "4e", 0.2498, 0.5096, 0.4248], ["H", "4e", 0.2648, 0.2014, 0.4583], ["H", "4e", 0.3528, 0.6434, 0.5144], ["H", "4e", 0.3578, 0.6052, 0.883], ["H", "4e", 0.3882, 0.0858, 0.1664], ["H", "4e", 0.4478, 0.5935, 0.1403], ["H", "4e", 0.6149, 0.7189, 0.243]], "relaxed_in": "r²SCAN+rVV10", "starting_structure": "a calculated one from the Materials Project"}, "values": {"r²SCAN_gap_without_the_coupling_eV": 5.01, "r²SCAN_gap_with_the_coupling_eV": 5.01, "valence_top_at": "Γ", "conduction_bottom_at": "Γ", "valence_spin_splitting_meV": 0, "valence_spin_splitting_coefficient_α_eV_Å": 0, "conduction_spin_splitting_meV": 0, "conduction_spin_splitting_coefficient_α_eV_Å": 0}, "ground_state": {"method": "r²SCAN+rVV10", "program": "dft", "energy_above_hull_meV_per_atom": 45, "magnetic_order": "none"}, "notes_on_the_results": {"notes": ["Without the coupling, neither edge is a threefold level that lies clear of the other bands, so no split-off energy is given."]}, "run_times": {"this_property": ["r²SCAN single point, 2 runs (72 atoms): 7 s (20 k-points) and 33 s (60 k-points) on 16 vCPUs (Intel Xeon).", "r²SCAN single point with band energies, 2 runs (72 atoms, 20 k-points): 12 s (bands at 5 k-points) and 44 s (bands at 63 k-points) on 16 vCPUs (Intel Xeon).", "r²SCAN+SOC single point with band energies (72 atoms, 20 k-points, with a search for the band edges over many further k-points): 58 s on 16 vCPUs (Intel Xeon).", "Together these used 41 vCPU-minutes."]}}